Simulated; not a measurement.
{"material": "amorphous Ti₀.₆Si₀.₄O₂ on AlGaAs₂", "family": "amorphous insulators on silicon, germanium and other cubic channels", "design": {"channel": "AlGaAs2", "host": "Ti", "guest": "Si", "share": 0.4, "nitrogen": 0}, "what": "one periodic stack of amorphous Ti₀.₆Si₀.₄O₂ and AlGaAs₂(001), with two interfaces", "formula": "Al24Ga24Ti27As40O102Si18", "method": "A stack is periodic, with two abrupt interfaces on AlGaAs₂(001), and has no native oxide, interlayer, hydrogen or fixed charge. Both of the channel's faces end in Al and Ga. The insulator has just enough extra anions to take the electrons of the faces' cut bonds. The channel is an unstrained, ordered cell of eight atoms, and not a random alloy. The insulator was melted and quenched between the faces by the learned potential PET-MAD, with every mass set to 25 u, under restraints that keep the channel whole, its back bonds free of anions, the anions apart and the film unpolarised. Then r²SCAN relaxed it for up to about eight steps at one k-point, with the channel's inner planes held, and lined up the two sides by the potentials at their atoms. The insulator's edges are medians over 6 cells of the glass alone, which PET-MAD quenched and r²SCAN relaxed. They are from PBE0 with 1/ε∞ of exact exchange, in one snapshot of PET-MAD's zero-point and 300 K vibrations. The channel's edges are HSE06's at r²SCAN's lattice, with the valence edge raised as spin–orbit coupling raises r²SCAN's. The code is our DFT code, but for the channel's lattice and spin–orbit shift and the glass's ε∞, which are VASP's.", "check_against_measurements": {"summary": "This method failed its check, against internal photoemission from one group on 12 channels and photoemission from seven groups on silicon. Between channels, a change in the insulator's conduction edge over the channel's valence edge was 0.68 eV off (root mean square), where 0.5 was allowed and predicting no change gives 0.70. A change of insulator was 0.69 eV off for electrons, against 0.64, and 0.87 for holes, against 0.92. Without silica, both were about twice as far off as predicting no change. Against internal photoemission, the conduction edges of insulators other than silica lay 0.5 eV too low on silicon, on average, and 0.5 eV too high on germanium. Barriers for holes were 0.7 eV too high on average, and Al₂O₃'s and HfO₂'s on silicon 0.9 to 2.3 eV too high. Nine of the alloy channels weren't compared, SiGe among them. The channel's gap, which the barrier for electrons subtracts, is unchecked, as are the density, the permittivity and the bonds.", "properties": {}}, "caveats": ["The potential feels no long-range field, and it sets where the ions near the interface end up, and so the interface's dipole. Melting eight pairs again in r²SCAN moved their mean barriers by up to 0.7 eV, and the standard errors leave that out.", "A stack has a gap if r²SCAN gives it over 0.3 eV at its one k-point. The others are averaged in, and the mean is unsound if they are the majority.", "By our own rule, a cell is partly crystallised if its cations' strongest Bragg peak is over half a perfect crystal's. Glassy ones have 0.15 to 0.4 of it, and some lie between.", "The hybrid's gaps of these glasses can miss those of real films by about 2 eV either way. Silica's is 9.9 eV against a measured 8.9 (Afanas'ev and Stesmans, 2000)."], "this_stack": {"electron_barrier_ev": 0.273, "hole_barrier_ev": 4.11, "r2scan_gap_at_one_k_point_ev": 0.513}, "mean_of_all_stacks": {"electron_barrier_ev": 0.273, "hole_barrier_ev": 4.11, "percent_with_a_gap": 90.0}, "partly_crystallised": false, "strongest_bragg_peak_of_the_cations": 0.216, "mean_atom_of_the_channel_faces": {"bonds_to_insulator_anions": 1.812, "bonds_to_insulator_cations": 0.125, "bonds_along_the_face": 0.0, "share_with_under_four_bonds": 0.25}, "largest_force_left_ev_angstrom": 0.107, "quench_ps": 13.8, "structure_from_learned_potential": {"lattice_angstrom": [[11.347, 0.0, 0.0], [0.0, 11.347, 0.0], [0.0, 0.0, 33.14]], "sites_fractional": [["Al", 0.9706, 0.9863, 0.4241], ["Ga", 0.2747, 0.2802, 0.413], ["Al", 0.0168, 0.5311, 0.4363], ["Ga", 0.219, 0.7418, 0.43], ["Al", 0.5183, 0.033, 0.4381], ["Ga", 0.7101, 0.2207, 0.413], ["Al", 0.4505, 0.4854, 0.4353], ["Ga", 0.7818, 0.7886, 0.4137], ["As", 0.1084, 0.3826, 0.3868], ["As", 0.3803, 0.1178, 0.3852], ["As", 0.1182, 0.8798, 0.3844], ["As", 0.3665, 0.6298, 0.3876], ["As", 0.6105, 0.3906, 0.388], ["As", 0.8699, 0.1247, 0.3797], ["As", 0.6092, 0.8823, 0.3878], ["As", 0.8793, 0.6206, 0.3853], ["Al", 0.9995, 0.2519, 0.3416], ["Ga", 0.2487, 0.998, 0.3429], ["Al", 0.0012, 0.7499, 0.3421], ["Ga", 0.2472, 0.5033, 0.3439], ["Al", 0.5, 0.2525, 0.3427], ["Ga", 0.7418, 0.9949, 0.3412], ["Al", 0.4955, 0.7468, 0.3442], ["Ga", 0.7469, 0.4991, 0.3435], ["As", 0.1246, 0.125, 0.2996], ["As", 0.3754, 0.375, 0.2996], ["As", 0.1246, 0.625, 0.2996], ["As", 0.3754, 0.875, 0.2996], ["As", 0.6246, 0.125, 0.2996], ["As", 0.8754, 0.375, 0.2996], ["As", 0.6246, 0.625, 0.2996], ["As", 0.8754, 0.875, 0.2996], ["Al", 0.0, 0.0, 0.2568], ["Ga", 0.25, 0.25, 0.2568], ["Al", 0.0, 0.5, 0.2568], ["Ga", 0.25, 0.75, 0.2568], ["Al", 0.5, 0.0, 0.2568], ["Ga", 0.75, 0.25, 0.2568], ["Al", 0.5, 0.5, 0.2568], ["Ga", 0.75, 0.75, 0.2568], ["As", 0.1246, 0.375, 0.214], ["As", 0.3754, 0.125, 0.214], ["As", 0.1246, 0.875, 0.214], ["As", 0.3754, 0.625, 0.214], ["As", 0.6246, 0.375, 0.214], ["As", 0.8754, 0.125, 0.214], ["As", 0.6246, 0.875, 0.214], ["As", 0.8754, 0.625, 0.214], ["Al", 0.0, 0.25, 0.1712], ["Ga", 0.25, 0.0, 0.1712], ["Al", 0.0, 0.75, 0.1712], ["Ga", 0.25, 0.5, 0.1712], ["Al", 0.5, 0.25, 0.1712], ["Ga", 0.75, 0.0, 0.1712], ["Al", 0.5, 0.75, 0.1712], ["Ga", 0.75, 0.5, 0.1712], ["As", 0.1246, 0.125, 0.1284], ["As", 0.3754, 0.375, 0.1284], ["As", 0.1246, 0.625, 0.1284], ["As", 0.3754, 0.875, 0.1284], ["As", 0.6246, 0.125, 0.1284], ["As", 0.8754, 0.375, 0.1284], ["As", 0.6246, 0.625, 0.1284], ["As", 0.8754, 0.875, 0.1284], ["Al", 0.0034, 0.9982, 0.0855], ["Ga", 0.2503, 0.2482, 0.0856], ["Al", 0.0034, 0.4959, 0.0825], ["Ga", 0.2518, 0.7458, 0.0854], ["Al", 0.5044, 0.9946, 0.0844], ["Ga", 0.7573, 0.2438, 0.0866], ["Al", 0.5, 0.5008, 0.0883], ["Ga", 0.7535, 0.7429, 0.0842], ["As", 0.1291, 0.365, 0.0399], ["As", 0.3782, 0.1227, 0.0434], ["As", 0.1197, 0.8615, 0.0434], ["As", 0.3813, 0.6213, 0.0442], ["As", 0.6237, 0.3703, 0.0512], ["As", 0.8866, 0.1292, 0.0418], ["As", 0.6208, 0.8598, 0.0399], ["As", 0.8765, 0.6204, 0.0376], ["Al", 0.0262, 0.2292, 0.9901], ["Ga", 0.2299, 0.0063, 0.0075], ["Al", 0.9836, 0.7658, 0.9925], ["Ga", 0.2918, 0.466, 0.003], ["Al", 0.5068, 0.2535, 0.004], ["Ga", 0.7897, 0.9604, 0.0129], ["Al", 0.5093, 0.7152, 0.9939], ["Ga", 0.7181, 0.5067, 0.0048], ["O", 0.9333, 0.2913, 0.7329], ["Si", 0.6212, 0.7232, 0.5761], ["Ti", 0.7886, 0.0052, 0.8628], ["O", 0.285, 0.9973, 0.9538], ["Si", 0.0373, 0.0885, 0.5955], ["Ti", 0.5536, 0.4425, 0.9422], ["Si", 0.419, 0.7886, 0.6384], ["O", 0.8463, 0.4942, 0.5532], ["O", 0.9909, 0.3188, 0.8775], ["O", 0.6381, 0.6535, 0.7268], ["O", 0.7454, 0.1017, 0.9112], ["O", 0.3683, 0.2008, 0.9269], ["Ti", 0.7705, 0.9614, 0.5776], ["O", 0.4487, 0.0006, 0.8114], ["O", 0.3218, 0.8745, 0.6211], ["O", 0.4925, 0.5634, 0.4765], ["Si", 0.273, 0.9701, 0.5879], ["Si", 0.2258, 0.6037, 0.6592], ["Ti", 0.88, 0.7563, 0.6342], ["O", 0.3866, 0.3665, 0.7299], ["O", 0.579, 0.2878, 0.9145], ["Ti", 0.7796, 0.5831, 0.7212], ["Ti", 0.5944, 0.5318, 0.8463], ["Ti", 0.6287, 0.4048, 0.6587], ["O", 0.8709, 0.686, 0.6927], ["O", 0.7298, 0.2436, 0.7731], ["Si", 0.9494, 0.5356, 0.5214], ["Si", 0.1225, 0.5836, 0.935], ["Ti", 0.4971, 0.6538, 0.702], ["O", 0.8822, 0.8729, 0.9818], ["O", 0.7833, 0.0292, 0.8068], ["O", 0.1243, 0.6271, 0.4483], ["O", 0.7554, 0.4267, 0.7017], ["O", 0.9117, 0.8246, 0.5823], ["O", 0.4708, 0.5568, 0.813], ["O", 0.8719, 0.8841, 0.4424], ["Si", 0.0452, 0.3193, 0.7629], ["O", 0.1211, 0.291, 0.9452], ["O", 0.347, 0.9093, 0.7317], ["O", 0.5311, 0.522, 0.6705], ["O", 0.6708, 0.0695, 0.6002], ["O", 0.4239, 0.7695, 0.8781], ["Si", 0.6361, 0.2661, 0.8103], ["Ti", 0.7801, 0.2685, 0.7219], ["O", 0.7428, 0.4461, 0.6226], ["O", 0.9279, 0.6039, 0.6192], ["O", 0.3418, 0.5867, 0.539], ["O", 0.1631, 0.129, 0.8839], ["O", 0.6544, 0.8987, 0.8561], ["Ti", 0.3784, 0.1281, 0.7972], ["O", 0.3125, 0.9372, 0.543], ["O", 0.2066, 0.5498, 0.6152], ["O", 0.7093, 0.4115, 0.9569], ["Ti", 0.1956, 0.5879, 0.5618], ["Ti", 0.2118, 0.9896, 0.736], ["Si", 0.4124, 0.6726, 0.7917], ["O", 0.0894, 0.1902, 0.6247], ["O", 0.1303, 0.9772, 0.5949], ["O", 0.6135, 0.1705, 0.8452], ["O", 0.1321, 0.7006, 0.6736], ["O", 0.2583, 0.8321, 0.4732], ["O", 0.038, 0.4457, 0.7859], ["O", 0.4608, 0.0008, 0.8926], ["O", 0.6717, 0.8458, 0.5595], ["Ti", 0.5081, 0.8792, 0.8433], ["Si", 0.0036, 0.3508, 0.9242], ["Ti", 0.0419, 0.185, 0.8514], ["O", 0.1614, 0.3179, 0.7343], ["Ti", 0.486, 0.9711, 0.7134], ["O", 0.0502, 0.2213, 0.7976], ["O", 0.6608, 0.3942, 0.8298], ["O", 0.9079, 0.2787, 0.9541], ["O", 0.0931, 0.8834, 0.7367], ["Si", 0.363, 0.8821, 0.5002], ["O", 0.0381, 0.6534, 0.7512], ["O", 0.5111, 0.052, 0.6668], ["O", 0.3555, 0.6711, 0.6582], ["O", 0.5796, 0.6213, 0.5456], ["O", 0.7064, 0.6418, 0.8499], ["O", 0.0071, 0.0854, 0.462], ["O", 0.4368, 0.3806, 0.9805], ["Ti", 0.8574, 0.9893, 0.6669], ["O", 0.3198, 0.0969, 0.6046], ["O", 0.5054, 0.7777, 0.8], ["O", 0.1757, 0.6115, 0.8902], ["O", 0.5891, 0.5893, 0.9783], ["O", 0.8686, 0.8627, 0.8673], ["O", 0.025, 0.1361, 0.5499], ["O", 0.2849, 0.3014, 0.6647], ["Ti", 0.7173, 0.2294, 0.9409], ["O", 0.5098, 0.2714, 0.7843], ["Si", 0.4622, 0.633, 0.5168], ["O", 0.595, 0.2804, 0.7055], ["O", 0.2849, 0.7027, 0.8117], ["O", 0.9308, 0.0869, 0.8621], ["Ti", 0.8292, 0.7396, 0.8355], ["O", 0.8055, 0.794, 0.7842], ["O", 0.8401, 0.5468, 0.7687], ["O", 0.3759, 0.2071, 0.8464], ["O", 0.8139, 0.0235, 0.531], ["O", 0.5245, 0.5168, 0.8966], ["O", 0.6284, 0.1318, 0.4465], ["O", 0.7626, 0.8821, 0.6425], ["Si", 0.0028, 0.783, 0.5456], ["O", 0.9346, 0.4819, 0.477], ["Ti", 0.22, 0.1507, 0.933], ["Ti", 0.2667, 0.7224, 0.8667], ["O", 0.1232, 0.1105, 0.984], ["Ti", 0.2338, 0.1626, 0.6457], ["O", 0.6293, 0.1791, 0.9824], ["O", 0.6155, 0.9521, 0.7422], ["O", 0.7667, 0.1518, 0.6777], ["O", 0.0794, 0.5018, 0.5395], ["O", 0.1273, 0.7319, 0.5628], ["Ti", 0.7645, 0.9376, 0.7644], ["O", 0.43, 0.1314, 0.7367], ["O", 0.4969, 0.8164, 0.6795], ["O", 0.0682, 0.6971, 0.9573], ["Si", 0.484, 0.265, 0.7354], ["O", 0.7304, 0.6643, 0.6022], ["O", 0.3993, 0.6445, 0.7436], ["O", 0.8595, 0.9787, 0.7218], ["O", 0.4518, 0.7743, 0.5114], ["O", 0.204, 0.0709, 0.6887], ["O", 0.9101, 0.0473, 0.614], ["O", 0.51, 0.7493, 0.6049], ["O", 0.3641, 0.366, 0.4449], ["Ti", 0.0313, 0.7593, 0.7103], ["Ti", 0.3671, 0.8915, 0.9214], ["O", 0.9583, 0.6415, 0.8274], ["O", 0.4343, 0.8032, 0.9603], ["O", 0.44, 0.9809, 0.4776], ["Ti", 0.9648, 0.0402, 0.5111], ["O", 0.2268, 0.8515, 0.8934], ["O", 0.0275, 0.8966, 0.5183], ["O", 0.0106, 0.4906, 0.9315], ["O", 0.2345, 0.5282, 0.9577], ["O", 0.2323, 0.5069, 0.6945], ["O", 0.9378, 0.6794, 0.5207], ["O", 0.5687, 0.2861, 0.6284], ["Si", 0.9752, 0.5729, 0.7851], ["Ti", 0.4786, 0.1672, 0.8847], ["Si", 0.8147, 0.5428, 0.5975], ["O", 0.9715, 0.8639, 0.6632], ["Ti", 0.6225, 0.1441, 0.6445], ["Si", 0.2622, 0.3735, 0.7059], ["O", 0.2337, 0.0795, 0.7817]]}, "structure_after_r2scan": {"lattice_angstrom": [[11.347, 0.0, 0.0], [0.0, 11.347, 0.0], [0.0, 0.0, 33.14]], "sites_fractional": [["Al", 0.9716, 0.9884, 0.4236], ["Ga", 0.2779, 0.2829, 0.4137], ["Al", 0.0216, 0.5315, 0.4346], ["Ga", 0.2234, 0.7426, 0.4298], ["Al", 0.5205, 0.0335, 0.4356], ["Ga", 0.7131, 0.2242, 0.4133], ["Al", 0.4568, 0.4879, 0.4346], ["Ga", 0.7828, 0.7895, 0.4142], ["As", 0.1115, 0.3822, 0.3867], ["As", 0.3798, 0.1204, 0.385], ["As", 0.1213, 0.8812, 0.3852], ["As", 0.3689, 0.6312, 0.3876], ["As", 0.6137, 0.3922, 0.3878], ["As", 0.8711, 0.1274, 0.38], ["As", 0.6116, 0.8821, 0.3873], ["As", 0.8793, 0.6221, 0.3857], ["Al", 0.0011, 0.253, 0.3414], ["Ga", 0.2493, 0.9991, 0.3426], ["Al", 0.0026, 0.7515, 0.3425], ["Ga", 0.2491, 0.5041, 0.3438], ["Al", 0.5011, 0.2535, 0.3428], ["Ga", 0.7435, 0.9961, 0.3413], ["Al", 0.4968, 0.7476, 0.3437], ["Ga", 0.7491, 0.5009, 0.343], ["As", 0.1246, 0.125, 0.2996], ["As", 0.3754, 0.375, 0.2996], ["As", 0.1246, 0.625, 0.2996], ["As", 0.3754, 0.875, 0.2996], ["As", 0.6246, 0.125, 0.2996], ["As", 0.8754, 0.375, 0.2996], ["As", 0.6246, 0.625, 0.2996], ["As", 0.8754, 0.875, 0.2996], ["Al", 0.0, 0.0, 0.2568], ["Ga", 0.25, 0.25, 0.2568], ["Al", 0.0, 0.5, 0.2568], ["Ga", 0.25, 0.75, 0.2568], ["Al", 0.5, 0.0, 0.2568], ["Ga", 0.75, 0.25, 0.2568], ["Al", 0.5, 0.5, 0.2568], ["Ga", 0.75, 0.75, 0.2568], ["As", 0.1246, 0.375, 0.214], ["As", 0.3754, 0.125, 0.214], ["As", 0.1246, 0.875, 0.214], ["As", 0.3754, 0.625, 0.214], ["As", 0.6246, 0.375, 0.214], ["As", 0.8754, 0.125, 0.214], ["As", 0.6246, 0.875, 0.214], ["As", 0.8754, 0.625, 0.214], ["Al", 0.0, 0.25, 0.1712], ["Ga", 0.25, 0.0, 0.1712], ["Al", 0.0, 0.75, 0.1712], ["Ga", 0.25, 0.5, 0.1712], ["Al", 0.5, 0.25, 0.1712], ["Ga", 0.75, 0.0, 0.1712], ["Al", 0.5, 0.75, 0.1712], ["Ga", 0.75, 0.5, 0.1712], ["As", 0.1246, 0.125, 0.1284], ["As", 0.3754, 0.375, 0.1284], ["As", 0.1246, 0.625, 0.1284], ["As", 0.3754, 0.875, 0.1284], ["As", 0.6246, 0.125, 0.1284], ["As", 0.8754, 0.375, 0.1284], ["As", 0.6246, 0.625, 0.1284], ["As", 0.8754, 0.875, 0.1284], ["Al", 0.0041, 0.9976, 0.0853], ["Ga", 0.2518, 0.2473, 0.0861], ["Al", 0.004, 0.4961, 0.0829], ["Ga", 0.2524, 0.7457, 0.0859], ["Al", 0.5048, 0.9944, 0.0845], ["Ga", 0.7591, 0.2424, 0.087], ["Al", 0.5007, 0.5005, 0.0885], ["Ga", 0.7541, 0.7435, 0.0844], ["As", 0.1317, 0.3655, 0.0397], ["As", 0.3797, 0.1234, 0.0429], ["As", 0.1212, 0.8612, 0.0429], ["As", 0.3839, 0.6227, 0.0443], ["As", 0.6265, 0.3707, 0.0515], ["As", 0.8883, 0.1296, 0.0408], ["As", 0.6226, 0.8609, 0.0396], ["As", 0.8804, 0.6226, 0.0375], ["Al", 0.0325, 0.2283, 0.9906], ["Ga", 0.2329, 0.0052, 0.0072], ["Al", 0.986, 0.7687, 0.9921], ["Ga", 0.2936, 0.469, 0.0037], ["Al", 0.5106, 0.2544, 0.0046], ["Ga", 0.7901, 0.9619, 0.0114], ["Al", 0.5143, 0.715, 0.9947], ["Ga", 0.7237, 0.5063, 0.0061], ["O", 0.9526, 0.2987, 0.7341], ["Si", 0.6408, 0.7233, 0.5755], ["Ti", 0.7957, 0.0129, 0.8642], ["O", 0.2924, 0.9976, 0.9535], ["Si", 0.0579, 0.0914, 0.5963], ["Ti", 0.5601, 0.4454, 0.9436], ["Si", 0.4394, 0.7895, 0.638], ["O", 0.8668, 0.4906, 0.5538], ["O", 0.0041, 0.3244, 0.878], ["O", 0.6591, 0.6595, 0.7257], ["O", 0.7541, 0.1007, 0.9128], ["O", 0.3797, 0.1963, 0.9271], ["Ti", 0.7924, 0.9614, 0.5787], ["O", 0.4645, 0.9977, 0.8122], ["O", 0.3461, 0.8783, 0.6201], ["O", 0.5001, 0.5676, 0.4758], ["Si", 0.2934, 0.9746, 0.5879], ["Si", 0.2452, 0.605, 0.6604], ["Ti", 0.9012, 0.7552, 0.634], ["O", 0.4064, 0.3648, 0.7322], ["O", 0.5906, 0.2873, 0.914], ["Ti", 0.7989, 0.5851, 0.7214], ["Ti", 0.6081, 0.5297, 0.8483], ["Ti", 0.6476, 0.407, 0.6604], ["O", 0.89, 0.6872, 0.6923], ["O", 0.7514, 0.2467, 0.7752], ["Si", 0.9677, 0.5347, 0.5212], ["Si", 0.1312, 0.59, 0.9356], ["Ti", 0.5167, 0.6553, 0.7023], ["O", 0.8813, 0.8719, 0.9807], ["O", 0.7945, 0.0289, 0.8059], ["O", 0.1277, 0.628, 0.4475], ["O", 0.7741, 0.4288, 0.7023], ["O", 0.9324, 0.8269, 0.5826], ["O", 0.4883, 0.5543, 0.813], ["O", 0.8746, 0.8856, 0.4422], ["Si", 0.0636, 0.3286, 0.7645], ["O", 0.1337, 0.2927, 0.9454], ["O", 0.3644, 0.9081, 0.7321], ["O", 0.5453, 0.5214, 0.6714], ["O", 0.6944, 0.0707, 0.6021], ["O", 0.4334, 0.7672, 0.8784], ["Si", 0.6567, 0.2629, 0.8127], ["Ti", 0.7995, 0.2711, 0.7238], ["O", 0.7612, 0.449, 0.6239], ["O", 0.9474, 0.6037, 0.6192], ["O", 0.3602, 0.5872, 0.5412], ["O", 0.1729, 0.131, 0.8837], ["O", 0.6705, 0.8942, 0.8555], ["Ti", 0.3979, 0.1276, 0.7987], ["O", 0.325, 0.9421, 0.5425], ["O", 0.2204, 0.5493, 0.617], ["O", 0.7161, 0.4098, 0.9577], ["Ti", 0.2131, 0.5867, 0.5632], ["Ti", 0.2326, 0.9929, 0.7364], ["Si", 0.4291, 0.6706, 0.7925], ["O", 0.1085, 0.1948, 0.6253], ["O", 0.1516, 0.981, 0.5973], ["O", 0.6372, 0.1626, 0.8461], ["O", 0.1502, 0.6997, 0.676], ["O", 0.2679, 0.823, 0.475], ["O", 0.0538, 0.4554, 0.787], ["O", 0.4765, 0.9966, 0.8937], ["O", 0.6913, 0.8476, 0.5604], ["Ti", 0.522, 0.8761, 0.8448], ["Si", 0.0163, 0.354, 0.9252], ["Ti", 0.0528, 0.191, 0.8521], ["O", 0.1796, 0.3258, 0.7358], ["Ti", 0.5036, 0.9712, 0.7137], ["O", 0.0701, 0.2297, 0.7987], ["O", 0.6768, 0.3912, 0.8327], ["O", 0.9192, 0.2813, 0.954], ["O", 0.1112, 0.8898, 0.7366], ["Si", 0.3728, 0.8811, 0.5], ["O", 0.0458, 0.6643, 0.7541], ["O", 0.5323, 0.0532, 0.6675], ["O", 0.3727, 0.6744, 0.6577], ["O", 0.5982, 0.6244, 0.5441], ["O", 0.7165, 0.643, 0.8533], ["O", 0.0164, 0.085, 0.4617], ["O", 0.4432, 0.3802, 0.9791], ["Ti", 0.88, 0.9861, 0.6681], ["O", 0.3407, 0.1016, 0.6047], ["O", 0.5207, 0.7766, 0.801], ["O", 0.1844, 0.618, 0.8905], ["O", 0.595, 0.5891, 0.9781], ["O", 0.8802, 0.8718, 0.8698], ["O", 0.0479, 0.1363, 0.5504], ["O", 0.305, 0.3033, 0.6663], ["Ti", 0.7249, 0.2315, 0.9426], ["O", 0.5314, 0.2669, 0.786], ["Si", 0.4767, 0.6357, 0.5169], ["O", 0.6154, 0.2828, 0.708], ["O", 0.3, 0.7008, 0.811], ["O", 0.9353, 0.0973, 0.8602], ["Ti", 0.8355, 0.7476, 0.8393], ["O", 0.8129, 0.7899, 0.7865], ["O", 0.8523, 0.5478, 0.7697], ["O", 0.3972, 0.2062, 0.8473], ["O", 0.8356, 0.0251, 0.5326], ["O", 0.5318, 0.5157, 0.8967], ["O", 0.6304, 0.1315, 0.445], ["O", 0.7846, 0.8811, 0.6428], ["Si", 0.0223, 0.7826, 0.5455], ["O", 0.9475, 0.4809, 0.4773], ["Ti", 0.2279, 0.1507, 0.9334], ["Ti", 0.2755, 0.726, 0.8658], ["O", 0.127, 0.1085, 0.982], ["Ti", 0.2535, 0.1661, 0.6458], ["O", 0.6329, 0.1796, 0.9823], ["O", 0.6316, 0.9504, 0.7424], ["O", 0.7877, 0.1531, 0.6801], ["O", 0.0987, 0.5022, 0.5391], ["O", 0.1455, 0.7313, 0.5637], ["Ti", 0.7797, 0.9334, 0.7656], ["O", 0.449, 0.1307, 0.7375], ["O", 0.5153, 0.8176, 0.6795], ["O", 0.0737, 0.7033, 0.9566], ["Si", 0.5043, 0.2637, 0.7373], ["O", 0.7516, 0.6641, 0.6009], ["O", 0.4198, 0.6445, 0.7439], ["O", 0.8773, 0.9688, 0.7222], ["O", 0.4646, 0.7774, 0.5134], ["O", 0.2263, 0.0726, 0.6887], ["O", 0.9313, 0.0486, 0.6151], ["O", 0.5323, 0.7453, 0.6058], ["O", 0.3671, 0.3714, 0.4448], ["Ti", 0.0486, 0.7637, 0.7116], ["Ti", 0.3765, 0.8916, 0.9215], ["O", 0.9645, 0.6477, 0.8298], ["O", 0.4387, 0.8001, 0.96], ["O", 0.4448, 0.9786, 0.4754], ["Ti", 0.9854, 0.0411, 0.5115], ["O", 0.2387, 0.8595, 0.8903], ["O", 0.0463, 0.8957, 0.5179], ["O", 0.0224, 0.4936, 0.9325], ["O", 0.2444, 0.5363, 0.9579], ["O", 0.2579, 0.5097, 0.6958], ["O", 0.9545, 0.6786, 0.5218], ["O", 0.5909, 0.2861, 0.6308], ["Si", 0.9844, 0.5799, 0.7877], ["Ti", 0.4938, 0.1652, 0.8877], ["Si", 0.834, 0.5417, 0.5975], ["O", 0.9939, 0.8638, 0.6627], ["Ti", 0.6465, 0.1441, 0.6463], ["Si", 0.2835, 0.3755, 0.7075], ["O", 0.2526, 0.0819, 0.7822]]}, "definitions": "The barrier for holes is the channel's valence edge less the insulator's, and that for electrons is the insulator's conduction edge less the channel's. By our own rule, the glass's valence edge passes over one filled level for every 20 anions, which in oxides usually puts it 0.2 to 0.7 eV under the highest, and with nitrogen can put it further. Its conduction edge passes over up to as many empty levels that are spread over fewer than ten atoms.", "run_times": ["r²SCAN and HSE06 on the channel's crystal in our DFT code (8 atoms): 41 s on 16 vCPUs (AMD EPYC).", "melt, quench and vibrations of the glass with PET-MAD, 6 runs (105 atoms): 3,016 to 3,149 s each on 4 vCPUs (AMD EPYC).", "r²SCAN relaxation of the glass in our DFT code, 6 runs (105 atoms): 225 to 812 s each on 16 vCPUs (AMD EPYC, Intel Xeon).", "levels of the glass in our DFT code, once with HSE06 and twice with dielectric-dependent PBE0, 6 runs (105 atoms): 251 to 456 s each on 16 vCPUs (AMD EPYC, Intel Xeon).", "melt and quench of the insulator on the channel with PET-MAD, 10 runs (235 atoms): 505 to 1,388 s each on 16 vCPUs (AMD EPYC, Intel Xeon).", "r²SCAN relaxation of the stack in our DFT code, 10 runs (235 atoms): 285 to 1,510 s each on 16 vCPUs (AMD EPYC, Intel Xeon)."]}